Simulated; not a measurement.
{"formula": "LaCeMo2O8", "space_group": "I-4", "property": "Bader charges", "method": {"name": "r²SCAN+U (U = 1 eV on Ce and 2.7 eV on Mo), with Bader's analysis of the density", "program": "our DFT code", "known_error": "In our tests on over 100 crystals, our DFT code's and VASP's mean charges of an element differed by 0.01 e in the median, and by about 0.3 e at most, in perchlorates, where our DFT code's match a calculation with all the electrons."}, "notes": ["A Bader charge is not an oxidation state: in a salt it's usually smaller, and in an alloy it also counts how the atoms share the space.", "Our own script averages the atoms' charges, and gives any maximum of the density on a bond between two like atoms of a non-metal or metalloid to those atoms.", "The remaining notes are on the crystal's structure and ground state.", "The gap in r²SCAN+U may be too narrow, but a U on Mo or W can also open a gap in a crystal that is really a metal.", "r²SCAN+U can choose the wrong magnetic order, or give one to a crystal that really has none."], "values": {"mean_charges_e": {"La": 2.25, "Ce": 2.24, "Mo": 2.54, "O": -1.2}, "mean_basin_volumes_Å3": {"La": 17.5, "Ce": 16.9, "Mo": 11.2, "O": 14.0}}, "structure": {"cell": {"a": 5.392, "c": 11.606}, "sites": [["La", "2a", 0, 0, 0], ["Ce", "2c", 0, 0.5, 0.25], ["Mo", "2b", 0, 0, 0.5], ["Mo", "2d", 0, 0.5, 0.75], ["O", "8g", 0.1555, 0.2527, 0.4205], ["O", "8g", 0.1598, 0.7513, 0.8285]], "relaxed_in": "r²SCAN+U (U = 1 eV on Ce and 2.7 eV on Mo)", "starting_structure": "a calculated one from the Alexandria database"}, "ground_state": {"method": "r²SCAN+U", "program": "our DFT code", "energy_above_hull_meV_per_atom": 45, "magnetic_order": "ferromagnetic"}, "run_times": {"this_property": ["Our DFT code, r²SCAN+U single point with Bader charges (12 atoms, 256 k-points, spin-polarised): 41 s on 16 vCPUs (Intel Xeon)."]}}